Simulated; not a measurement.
{"material": "amorphous Hf₅₂Mg₃₀Ta₁₈ oxide", "family": "amorphous high-κ oxides", "design": {"base": "Hf", "second": "Mg", "second_percent": 30, "third": "Ta", "third_percent": 18, "fourth": null, "fourth_percent": 0, "nitrogen": 0}, "nominal_atomic_percent": {"Hf": 18.64, "Mg": 10.75, "O": 64.16, "Ta": 6.45}, "method": "One cell of this glass, which learned potentials quenched from the melt and DFT then relaxed. One cell's values scatter about the glass's. Springs kept the hot anions from pairing. So fast a quench leaves more disorder than a real glass has, and the composition may really crystallise or unmix. VASP then calculated the cells in r²SCAN+rVV10 at one k-point, without spin. A cell counts as relaxed if no force is over 0.15 eV/Å. A learned potential proposes how the ions follow a strain or a field, and directions in which it slides are pinned. That can leave one cell's modulus a fifth too high. The moduli are Voigt's averages, an upper bound. Neighbours are counted within 1.32 times the cation's usual distance to its three nearest anions, and their means are over the cations. The mean bond length averages each kind of bond's median. The formation energy is from the elements' crystals and molecules, whose runs had their own cutoff and k-meshes, with no correction. The electrons' responses are plain r²SCAN's. The spectrum is of independent electrons on a finer mesh, with the empty bands raised by HSE06's shift. Tauc's line is fitted where α is 30,000 to 200,000 per cm, and no gap is given where it ends well below the cells' lowest transitions. The index is at 633 nm, from ε∞ in a finite field, with that spectrum's dispersion.", "check_against_measurements": {"summary": "Against measurements on dense films and bulk glasses of oxides and oxynitrides, this method's mean error, and its root-mean-square error in a change, were: density 1% low and 5% (45 cases); Young's modulus 18% low and 21% (29 cases); index 1% high and 3% (34 cases); dielectric constant κ 3% low and 37% (76 cases); Tauc gap 13% low and 23% (31 cases, and 1 with no value). Over amorphous materials of all sorts, they were 1% high and 2% for 50 bond lengths, and 1% high and 13% for 53 coordination numbers. No formation energy or thermal conductivity was compared.", "properties": {"density": {"bar": "met", "least_change_taken_as_resolved": "12%"}, "Young's modulus": {"bar": "missed, with an error in a change of 21% (23% among films), against a bar of 11% and 64% for predicting no change", "least_change_taken_as_resolved": "26%"}, "refractive index": {"bar": "missed, with an error in a change of 4.1% among films, against a bar of 3.5% and 19% for predicting no change", "least_change_taken_as_resolved": "7%"}, "dielectric constant κ": {"bar": "missed, with an error in a change of 37% (45% among films), against a bar of 15% and 90% for predicting no change", "least_change_taken_as_resolved": "57%"}, "Tauc gap": {"bar": "missed, with an error in a change of 23%, against a bar of 9% and 39% for predicting no change", "least_change_taken_as_resolved": "26%"}, "mean bond length": {"bar": "missed, with an error in a change of 2.7% among films, against a bar of 2% and 22% for predicting no change", "least_change_taken_as_resolved": "4%"}, "mean coordination number": {"bar": "missed, with an error in a change of 13% (15% among films), against a bar of 10% and 69% for predicting no change", "least_change_taken_as_resolved": "17%"}}}, "atoms_in_the_cell": {"Hf": 19, "Mg": 11, "O": 64, "Ta": 6}, "density_g_per_cm3": 7.835, "youngs_modulus_gpa": 131.939, "mean_coordination": 6.0, "mean_bond_length_angstrom": 2.067, "formation_energy_ev_per_atom": -3.415, "static_dielectric_constant": 16.081, "refractive_index": 2.004, "tauc_gap_ev": 5.105, "bulk_modulus_gpa": 107.048, "shear_modulus_gpa": 50.958, "electronic_dielectric_constant": 3.899, "hse06_gap_between_levels_at_gamma_ev": 4.963, "failures": [], "structure_from_the_learned_potential": {"cubic_cell_side_angstrom": 10.75, "positions_angstrom": {"Hf": [[3.116, 7.36, 0.396], [4.114, 4.24, 0.166], [7.588, 5.449, 6.853], [0.361, 10.348, 4.163], [9.045, 2.058, 6.94], [7.42, 0.338, 10.091], [4.305, 5.633, 5.647], [8.565, 8.811, 2.797], [10.06, 6.551, 0.607], [0.587, 10.663, 7.223], [5.808, 1.789, 1.547], [1.479, 2.066, 9.532], [3.429, 10.104, 9.257], [10.072, 1.066, 1.298], [2.271, 5.052, 8.18], [8.771, 3.801, 1.39], [0.177, 9.17, 10.203], [2.328, 7.955, 6.945], [6.253, 6.345, 2.319]], "Mg": [[1.425, 5.235, 2.729], [2.418, 0.168, 1.377], [6.378, 0.203, 7.329], [5.335, 7.687, 8.09], [9.725, 3.897, 9.307], [3.585, 0.139, 5.777], [8.017, 0.958, 4.115], [4.587, 1.979, 8.889], [10.499, 7.281, 5.537], [1.893, 2.694, 5.613], [5.908, 8.757, 0.373]], "O": [[7.813, 1.163, 8.32], [0.34, 5.718, 4.485], [7.477, 7.363, 3.903], [7.895, 1.925, 0.942], [4.993, 1.456, 6.728], [7.311, 7.771, 1.397], [2.533, 3.934, 1.421], [0.701, 0.418, 10.636], [8.499, 4.782, 5.095], [10.573, 1.574, 8.216], [7.103, 6.681, 8.464], [1.531, 9.189, 8.557], [2.472, 6.824, 2.334], [7.229, 9.846, 4.139], [2.153, 9.485, 3.442], [3.098, 5.753, 9.922], [3.233, 3.345, 9.187], [3.73, 1.891, 4.71], [8.89, 5.071, 10.578], [5.985, 6.782, 6.182], [2.288, 0.885, 8.045], [9.485, 2.773, 3.067], [3.836, 1.33, 2.18], [5.539, 2.751, 10.461], [1.703, 3.535, 3.791], [3.808, 9.383, 7.272], [7.385, 1.873, 5.759], [2.911, 4.252, 6.444], [4.443, 8.437, 1.85], [10.042, 8.554, 4.071], [4.924, 3.636, 1.97], [3.788, 6.519, 7.496], [8.573, 3.916, 7.741], [5.337, 0.178, 9.03], [7.187, 9.156, 9.472], [1.077, 6.496, 7.405], [6.87, 9.105, 6.781], [5.007, 6.801, 3.894], [10.277, 5.143, 2.101], [8.912, 7.08, 6.72], [9.503, 7.576, 9.65], [3.146, 1.042, 10.386], [2.868, 7.113, 5.108], [6.287, 1.928, 3.559], [9.775, 9.592, 8.221], [10.054, 8.392, 1.375], [4.54, 4.102, 4.278], [4.923, 6.047, 0.823], [4.619, 9.291, 4.69], [5.911, 4.213, 6.362], [6.142, 10.668, 0.892], [9.27, 0.009, 2.925], [1.603, 0.648, 5.536], [2.301, 9.267, 0.242], [1.043, 7.09, 10.656], [9.794, 0.454, 5.747], [4.442, 8.336, 9.807], [0.801, 3.925, 8.862], [7.354, 4.768, 2.305], [0.897, 0.766, 2.525], [10.599, 3.115, 5.817], [10.319, 2.764, 0.199], [9.147, 10.414, 0.092], [0.891, 8.989, 5.952]], "Ta": [[10.067, 4.172, 4.371], [8.388, 8.196, 8.27], [6.308, 8.43, 5.03], [3.398, 2.991, 3.013], [5.56, 2.605, 5.287], [3.412, 8.129, 3.437]]}}, "structure_relaxed_by_dft": {"cubic_cell_side_angstrom": 10.692, "positions_angstrom": {"Hf": [[3.086, 7.287, 0.398], [4.097, 4.192, 0.12], [7.546, 5.438, 6.8], [0.372, 10.306, 4.153], [9.021, 2.077, 6.906], [7.37, 0.34, 10.045], [4.274, 5.602, 5.605], [8.536, 8.801, 2.801], [9.803, 6.592, 0.659], [0.598, 10.61, 7.21], [5.737, 1.726, 1.536], [1.48, 2.066, 9.518], [3.442, 10.055, 9.24], [10.028, 1.068, 1.303], [2.236, 5.019, 8.116], [8.659, 3.756, 1.385], [0.19, 9.104, 10.193], [2.326, 7.918, 6.936], [6.221, 6.297, 2.302]], "Mg": [[1.376, 5.197, 2.59], [2.39, 0.128, 1.406], [6.404, 0.27, 7.26], [5.304, 7.646, 8.049], [9.656, 3.922, 9.281], [3.574, 0.149, 5.787], [8.011, 1.013, 4.101], [4.592, 1.97, 8.786], [10.491, 7.237, 5.527], [1.845, 2.692, 5.558], [5.949, 8.628, 0.351]], "O": [[7.805, 1.193, 8.3], [0.371, 5.725, 4.417], [7.404, 7.357, 3.845], [7.823, 1.875, 0.954], [4.955, 1.462, 6.703], [7.483, 7.575, 1.318], [2.465, 3.827, 1.32], [0.737, 0.414, 10.619], [8.447, 4.794, 5.037], [10.541, 1.579, 8.184], [7.074, 6.647, 8.417], [1.547, 9.114, 8.533], [2.52, 6.731, 2.331], [7.202, 9.848, 4.121], [2.134, 9.413, 3.364], [3.031, 5.709, 9.868], [3.236, 3.324, 9.08], [3.69, 1.887, 4.689], [8.743, 5.046, 10.541], [5.937, 6.796, 6.161], [2.305, 0.852, 8.042], [9.399, 2.735, 3.058], [3.802, 1.251, 2.216], [5.538, 2.706, 10.384], [1.629, 3.523, 3.721], [3.826, 9.322, 7.238], [7.33, 1.857, 5.76], [2.871, 4.224, 6.37], [4.527, 8.32, 1.848], [9.973, 8.516, 4.084], [4.836, 3.567, 1.927], [3.763, 6.462, 7.468], [8.541, 3.934, 7.693], [5.349, 0.177, 8.972], [7.157, 9.088, 9.436], [1.038, 6.46, 7.332], [6.899, 9.103, 6.752], [4.979, 6.723, 3.88], [10.124, 5.122, 2.119], [8.857, 7.068, 6.644], [9.471, 7.557, 9.591], [3.173, 1.049, 10.371], [2.86, 7.113, 5.089], [6.245, 1.927, 3.535], [9.735, 9.56, 8.172], [10.056, 8.46, 1.413], [4.473, 4.079, 4.217], [4.927, 5.98, 0.777], [4.601, 9.266, 4.657], [5.87, 4.22, 6.301], [6.109, 10.541, 0.914], [9.243, 0.035, 2.93], [1.607, 0.662, 5.518], [2.306, 9.189, 0.26], [0.951, 7.007, 0.04], [9.752, 0.471, 5.722], [4.431, 8.265, 9.76], [0.787, 3.903, 8.841], [7.223, 4.665, 2.345], [0.918, 0.824, 2.549], [10.538, 3.136, 5.776], [10.234, 2.765, 0.208], [9.113, 10.368, 0.076], [0.915, 8.962, 5.913]], "Ta": [[10.023, 4.189, 4.3], [8.346, 8.18, 8.192], [6.29, 8.424, 5.015], [3.32, 2.941, 2.969], [5.505, 2.604, 5.234], [3.42, 8.07, 3.417]]}}, "run_times": ["melt and quench on the learned potential PET-MAD-S 1.6 (with VASP's single points, to correct its pressure), 6 runs (97 to 102 atoms): 3,431 to 6,330 s each on 4 vCPUs (AMD EPYC, Intel Xeon).", "r²SCAN+rVV10 relaxation in VASP, 6 runs (97 to 102 atoms): 468 to 736 s each on 16 vCPUs (AMD EPYC).", "r²SCAN response to a field in VASP, 4 runs (100 to 102 atoms): 932 to 1,422 s each on 16 vCPUs (AMD EPYC).", "r²SCAN+rVV10 force constants in VASP, 4 runs (100 to 102 atoms): 506 to 686 s each on 16 vCPUs (AMD EPYC, Intel Xeon).", "r²SCAN+rVV10 elastic constants in VASP, 6 runs (97 to 102 atoms): 700 to 1,247 s each on 16 vCPUs (AMD EPYC, Intel Xeon).", "HSE06 levels in VASP, 4 runs (100 to 102 atoms): 177 to 257 s each on 16 vCPUs (AMD EPYC, Intel Xeon).", "r²SCAN optical spectrum in VASP, 4 runs (100 to 102 atoms): 532 to 1,078 s each on 16 vCPUs (AMD EPYC, Intel Xeon)."]}